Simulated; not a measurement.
{"material": "amorphous Si₀.₈Ga₀.₂O₁.₆₃N₀.₁₈ on GaSb", "family": "amorphous insulators on silicon, germanium and other cubic channels", "design": {"channel": "GaSb", "host": "Si", "guest": "Ga", "share": 0.2, "nitrogen": 0.1}, "what": "one periodic stack of amorphous Si₀.₈Ga₀.₂O₁.₆₃N₀.₁₈ and GaSb(001), with two interfaces", "formula": "Ga61N13O116Sb40Si52", "method": "A stack is periodic, with two abrupt interfaces on GaSb(001), and has no native oxide, interlayer, hydrogen or fixed charge. Both of the channel's faces end in Ga. The insulator has just enough extra anions to take the electrons of the faces' cut bonds. The insulator was melted and quenched between the faces by the learned potential PET-MAD, with every mass set to 25 u, under restraints that keep the channel whole, its back bonds free of anions, the anions apart and the film unpolarised. Then r²SCAN relaxed it for up to about eight steps at one k-point, with the channel's inner planes held, and lined up the two sides by the potentials at their atoms. The insulator's edges are medians over 6 cells of the glass alone, which PET-MAD quenched and r²SCAN relaxed. They are from PBE0 with 1/ε∞ of exact exchange, in one snapshot of PET-MAD's zero-point and 300 K vibrations. The channel's edges are HSE06's at r²SCAN's lattice, with the valence edge raised as spin–orbit coupling raises r²SCAN's. The code is our DFT code, but for the channel's lattice and spin–orbit shift and the glass's ε∞, which are VASP's.", "check_against_measurements": {"summary": "This method failed its check, against internal photoemission from one group on 12 channels and photoemission from seven groups on silicon. Between channels, a change in the insulator's conduction edge over the channel's valence edge was 0.68 eV off (root mean square), where 0.5 was allowed and predicting no change gives 0.70. A change of insulator was 0.69 eV off for electrons, against 0.64, and 0.87 for holes, against 0.92. Without silica, both were about twice as far off as predicting no change. Against internal photoemission, the conduction edges of insulators other than silica lay 0.5 eV too low on silicon, on average, and 0.5 eV too high on germanium. Barriers for holes were 0.7 eV too high on average, and Al₂O₃'s and HfO₂'s on silicon 0.9 to 2.3 eV too high. Nine of the alloy channels weren't compared, SiGe among them. The channel's gap, which the barrier for electrons subtracts, is unchecked, as are the density, the permittivity and the bonds.", "properties": {}}, "caveats": ["The potential feels no long-range field, and it sets where the ions near the interface end up, and so the interface's dipole. Melting eight pairs again in r²SCAN moved their mean barriers by up to 0.7 eV, and the standard errors leave that out.", "A stack has a gap if r²SCAN gives it over 0.3 eV at its one k-point. The others are averaged in, and the mean is unsound if they are the majority.", "By our own rule, a cell is partly crystallised if its cations' strongest Bragg peak is over half a perfect crystal's. Glassy ones have 0.15 to 0.4 of it, and some lie between.", "The hybrid's gaps of these glasses can miss those of real films by about 2 eV either way. Silica's is 9.9 eV against a measured 8.9 (Afanas'ev and Stesmans, 2000)."], "this_stack": {"electron_barrier_ev": 3.618, "hole_barrier_ev": 3.604, "r2scan_gap_at_one_k_point_ev": 0.135}, "mean_of_all_stacks": {"electron_barrier_ev": 3.12, "hole_barrier_ev": 4.104, "percent_with_a_gap": 50.0}, "partly_crystallised": false, "strongest_bragg_peak_of_the_cations": 0.131, "mean_atom_of_the_channel_faces": {"bonds_to_insulator_anions": 2.062, "bonds_to_insulator_cations": 0.125, "bonds_along_the_face": 0.0, "share_with_under_four_bonds": 0.062}, "largest_force_left_ev_angstrom": 0.113, "quench_ps": 13.8, "structure_from_learned_potential": {"lattice_angstrom": [[12.272, 0.0, 0.0], [0.0, 12.272, 0.0], [0.0, 0.0, 35.372]], "sites_fractional": [["Ga", 0.0263, 0.0331, 0.424], ["Ga", 0.2353, 0.2258, 0.423], ["Ga", 0.9679, 0.5066, 0.4493], ["Ga", 0.2168, 0.7056, 0.4348], ["Ga", 0.4819, 0.0127, 0.4348], ["Ga", 0.7758, 0.288, 0.4266], ["Ga", 0.4852, 0.4782, 0.4393], ["Ga", 0.7314, 0.7481, 0.4321], ["Sb", 0.1165, 0.3897, 0.3962], ["Sb", 0.3749, 0.1205, 0.3819], ["Sb", 0.1323, 0.871, 0.3911], ["Sb", 0.3709, 0.6125, 0.3922], ["Sb", 0.6262, 0.3906, 0.3887], ["Sb", 0.8753, 0.1351, 0.3866], ["Sb", 0.6199, 0.8891, 0.3917], ["Sb", 0.8777, 0.631, 0.3938], ["Ga", 0.0074, 0.2609, 0.3477], ["Ga", 0.2467, 0.9928, 0.3446], ["Ga", 0.0022, 0.7522, 0.3483], ["Ga", 0.247, 0.4955, 0.3481], ["Ga", 0.5076, 0.2566, 0.3467], ["Ga", 0.7493, 0.001, 0.3468], ["Ga", 0.4978, 0.7506, 0.3501], ["Ga", 0.7567, 0.5075, 0.3472], ["Sb", 0.125, 0.125, 0.3036], ["Sb", 0.375, 0.375, 0.3036], ["Sb", 0.125, 0.625, 0.3036], ["Sb", 0.375, 0.875, 0.3036], ["Sb", 0.625, 0.125, 0.3036], ["Sb", 0.875, 0.375, 0.3036], ["Sb", 0.625, 0.625, 0.3036], ["Sb", 0.875, 0.875, 0.3036], ["Ga", 0.0, 0.0, 0.2602], ["Ga", 0.25, 0.25, 0.2602], ["Ga", 0.0, 0.5, 0.2602], ["Ga", 0.25, 0.75, 0.2602], ["Ga", 0.5, 0.0, 0.2602], ["Ga", 0.75, 0.25, 0.2602], ["Ga", 0.5, 0.5, 0.2602], ["Ga", 0.75, 0.75, 0.2602], ["Sb", 0.125, 0.375, 0.2168], ["Sb", 0.375, 0.125, 0.2168], ["Sb", 0.125, 0.875, 0.2168], ["Sb", 0.375, 0.625, 0.2168], ["Sb", 0.625, 0.375, 0.2168], ["Sb", 0.875, 0.125, 0.2168], ["Sb", 0.625, 0.875, 0.2168], ["Sb", 0.875, 0.625, 0.2168], ["Ga", 0.0, 0.25, 0.1735], ["Ga", 0.25, 0.0, 0.1735], ["Ga", 0.0, 0.75, 0.1735], ["Ga", 0.25, 0.5, 0.1735], ["Ga", 0.5, 0.25, 0.1735], ["Ga", 0.75, 0.0, 0.1735], ["Ga", 0.5, 0.75, 0.1735], ["Ga", 0.75, 0.5, 0.1735], ["Sb", 0.125, 0.125, 0.1301], ["Sb", 0.375, 0.375, 0.1301], ["Sb", 0.125, 0.625, 0.1301], ["Sb", 0.375, 0.875, 0.1301], ["Sb", 0.625, 0.125, 0.1301], ["Sb", 0.875, 0.375, 0.1301], ["Sb", 0.625, 0.625, 0.1301], ["Sb", 0.875, 0.875, 0.1301], ["Ga", 0.006, 0.9936, 0.0842], ["Ga", 0.2545, 0.2498, 0.0873], ["Ga", 0.0038, 0.5005, 0.0866], ["Ga", 0.2496, 0.7526, 0.083], ["Ga", 0.4974, 0.9984, 0.0861], ["Ga", 0.7588, 0.2452, 0.0881], ["Ga", 0.5016, 0.4984, 0.0888], ["Ga", 0.754, 0.7473, 0.0863], ["Sb", 0.1462, 0.3892, 0.0453], ["Sb", 0.3544, 0.1085, 0.044], ["Sb", 0.128, 0.8742, 0.0338], ["Sb", 0.3886, 0.6217, 0.0434], ["Sb", 0.6279, 0.3712, 0.0485], ["Sb", 0.897, 0.1393, 0.0436], ["Sb", 0.6235, 0.8688, 0.044], ["Sb", 0.8807, 0.623, 0.0438], ["Ga", 0.0591, 0.2459, 0.0011], ["Ga", 0.2381, 0.0036, 0.9831], ["Ga", 0.9828, 0.7589, 0.989], ["Ga", 0.2861, 0.4911, 0.996], ["Ga", 0.5191, 0.2131, 0.0181], ["Ga", 0.7356, 0.031, 0.0142], ["Ga", 0.5454, 0.6998, 0.0002], ["Ga", 0.7445, 0.4917, 0.0038], ["Si", 0.0676, 0.7717, 0.6826], ["O", 0.5344, 0.6145, 0.6599], ["N", 0.6556, 0.6054, 0.9822], ["Si", 0.2961, 0.8611, 0.6869], ["O", 0.1986, 0.8934, 0.863], ["N", 0.3661, 0.6498, 0.7588], ["O", 0.6311, 0.1711, 0.5432], ["Si", 0.9352, 0.7123, 0.8386], ["N", 0.5502, 0.759, 0.7257], ["O", 0.3725, 0.8877, 0.9049], ["O", 0.3909, 0.7771, 0.6719], ["O", 0.0249, 0.1517, 0.582], ["O", 0.7004, 0.4027, 0.5365], ["Ga", 0.5721, 0.3049, 0.5461], ["Si", 0.8079, 0.8947, 0.9429], ["Ga", 0.3246, 0.917, 0.7712], ["O", 0.7703, 0.0109, 0.9617], ["Si", 0.8152, 0.9354, 0.4839], ["O", 0.8294, 0.7816, 0.827], ["O", 0.9192, 0.2802, 0.5329], ["O", 0.7758, 0.8125, 0.4777], ["Si", 0.6288, 0.8143, 0.609], ["Si", 0.949, 0.6124, 0.922], ["O", 0.7629, 0.8967, 0.8991], ["O", 0.6785, 0.5561, 0.8467], ["O", 0.9397, 0.4886, 0.5024], ["O", 0.4102, 0.0306, 0.8012], ["O", 0.1194, 0.516, 0.6318], ["O", 0.8702, 0.3856, 0.4496], ["O", 0.1846, 0.5951, 0.8925], ["O", 0.6914, 0.2407, 0.7853], ["O", 0.8667, 0.0301, 0.7117], ["O", 0.4778, 0.3109, 0.5065], ["O", 0.7568, 0.8455, 0.7142], ["N", 0.1092, 0.8799, 0.5101], ["O", 0.9714, 0.8423, 0.7016], ["O", 0.4343, 0.1221, 0.6715], ["Ga", 0.1706, 0.1457, 0.4976], ["O", 0.3055, 0.4039, 0.7539], ["O", 0.6486, 0.95, 0.6079], ["Si", 0.4913, 0.6952, 0.9073], ["O", 0.0901, 0.2228, 0.8986], ["O", 0.572, 0.972, 0.7054], ["O", 0.9341, 0.5937, 0.8166], ["Si", 0.5359, 0.5975, 0.6139], ["O", 0.3128, 0.2375, 0.918], ["O", 0.164, 0.1556, 0.9817], ["Si", 0.3057, 0.5597, 0.8784], ["Si", 0.2204, 0.9215, 0.5382], ["Si", 0.9597, 0.0918, 0.6163], ["O", 0.8811, 0.9356, 0.5245], ["Si", 0.0808, 0.5258, 0.6749], ["O", 0.5035, 0.3249, 0.9191], ["Si", 0.784, 0.3143, 0.7635], ["O", 0.9317, 0.0685, 0.8873], ["Ga", 0.8539, 0.1678, 0.695], ["O", 0.5061, 0.7452, 0.5025], ["Si", 0.4121, 0.152, 0.7812], ["Si", 0.6458, 0.5507, 0.8028], ["O", 0.8364, 0.028, 0.8165], ["O", 0.9289, 0.8623, 0.955], ["Si", 0.6622, 0.5396, 0.8912], ["O", 0.0556, 0.6525, 0.9478], ["O", 0.9155, 0.172, 0.6482], ["O", 0.9418, 0.4845, 0.9159], ["Si", 0.1198, 0.8883, 0.8265], ["Si", 0.6327, 0.2901, 0.7047], ["O", 0.1874, 0.7959, 0.7021], ["O", 0.3033, 0.2082, 0.472], ["O", 0.7242, 0.8004, 0.9596], ["Si", 0.293, 0.593, 0.7904], ["O", 0.619, 0.123, 0.9944], ["Si", 0.1439, 0.9164, 0.6253], ["Si", 0.62, 0.3038, 0.8999], ["O", 0.7348, 0.2561, 0.4758], ["O", 0.014, 0.3383, 0.9648], ["O", 0.422, 0.9174, 0.4667], ["O", 0.3664, 0.3301, 0.6418], ["O", 0.4395, 0.8264, 0.7912], ["O", 0.8709, 0.6488, 0.9582], ["O", 0.4718, 0.3383, 0.5808], ["O", 0.2581, 0.422, 0.5852], ["Si", 0.9867, 0.3732, 0.729], ["O", 0.74, 0.6308, 0.9095], ["Ga", 0.6543, 0.1416, 0.4952], ["Si", 0.0283, 0.2613, 0.5563], ["Si", 0.3814, 0.4047, 0.6032], ["N", 0.6513, 0.913, 0.7751], ["O", 0.1989, 0.7892, 0.9286], ["O", 0.9576, 0.1995, 0.8392], ["O", 0.9533, 0.4882, 0.7513], ["O", 0.1948, 0.8842, 0.789], ["O", 0.6332, 0.653, 0.4497], ["Si", 0.9538, 0.5615, 0.5418], ["Si", 0.4, 0.2512, 0.6765], ["Si", 0.7837, 0.9297, 0.6082], ["O", 0.3903, 0.9453, 0.9791], ["O", 0.0302, 0.6452, 0.6827], ["O", 0.3064, 0.7344, 0.4732], ["Ga", 0.5357, 0.9375, 0.807], ["O", 0.6747, 0.1985, 0.9177], ["O", 0.8329, 0.908, 0.6499], ["O", 0.4738, 0.1302, 0.7414], ["Si", 0.5963, 0.3028, 0.8107], ["O", 0.1824, 0.9108, 0.5817], ["O", 0.0462, 0.7773, 0.8273], ["Si", 0.4578, 0.0383, 0.7078], ["Si", 0.6311, 0.8948, 0.8902], ["O", 0.3747, 0.6696, 0.889], ["O", 0.8301, 0.3935, 0.7968], ["N", 0.3514, 0.9505, 0.7196], ["O", 0.9401, 0.9525, 0.4618], ["O", 0.6262, 0.9483, 0.8481], ["Si", 0.6363, 0.8743, 0.7299], ["O", 0.5121, 0.5298, 0.4864], ["O", 0.0853, 0.804, 0.638], ["O", 0.8084, 0.4038, 0.9686], ["Si", 0.1902, 0.4674, 0.7437], ["Ga", 0.7948, 0.7355, 0.5415], ["Si", 0.1828, 0.6609, 0.9329], ["Si", 0.4822, 0.7161, 0.7661], ["Si", 0.5849, 0.6397, 0.4928], ["O", 0.544, 0.7193, 0.5934], ["O", 0.7538, 0.5723, 0.7768], ["Si", 0.7398, 0.6711, 0.9534], ["O", 0.0439, 0.9955, 0.8254], ["N", 0.1186, 0.3442, 0.7437], ["O", 0.2864, 0.1915, 0.7746], ["N", 0.2031, 0.0076, 0.9314], ["Ga", 0.1903, 0.159, 0.9278], ["O", 0.8456, 0.5309, 0.5674], ["O", 0.3617, 0.3906, 0.9693], ["O", 0.1878, 0.5199, 0.7022], ["O", 0.4824, 0.7599, 0.9494], ["Ga", 0.7629, 0.9047, 0.8107], ["Si", 0.432, 0.2506, 0.4713], ["O", 0.0759, 0.541, 0.5595], ["O", 0.0915, 0.6543, 0.4607], ["Si", 0.9398, 0.0655, 0.8402], ["O", 0.51, 0.3136, 0.6943], ["O", 0.056, 0.012, 0.6321], ["Si", 0.4486, 0.9003, 0.9423], ["N", 0.758, 0.8022, 0.5868], ["O", 0.8624, 0.0261, 0.5933], ["O", 0.5635, 0.6486, 0.7937], ["O", 0.4256, 0.337, 0.4361], ["Si", 0.8582, 0.9097, 0.6948], ["Si", 0.0017, 0.9667, 0.5068], ["Si", 0.5166, 0.7356, 0.6793], ["O", 0.259, 0.6028, 0.9629], ["O", 0.3314, 0.8538, 0.5311], ["O", 0.001, 0.4238, 0.6858], ["O", 0.8855, 0.2822, 0.9088], ["O", 0.3427, 0.4456, 0.8954], ["Ga", 0.829, 0.3557, 0.5032], ["O", 0.1727, 0.5559, 0.7773], ["O", 0.2535, 0.9326, 0.6506], ["O", 0.2454, 0.0502, 0.5296], ["Ga", 0.2431, 0.1643, 0.5795], ["N", 0.8879, 0.2752, 0.7336], ["O", 0.0517, 0.3542, 0.5882], ["O", 0.5725, 0.7756, 0.8841], ["Si", 0.9091, 0.375, 0.9411], ["O", 0.4799, 0.2448, 0.802], ["O", 0.6053, 0.8044, 0.6544], ["N", 0.6877, 0.6274, 0.5261], ["O", 0.5429, 0.5741, 0.9071], ["O", 0.2938, 0.2487, 0.7037], ["N", 0.9402, 0.694, 0.5299], ["Ga", 0.0565, 0.7386, 0.502], ["O", 0.6938, 0.3724, 0.7318], ["O", 0.7251, 0.0237, 0.4748], ["O", 0.0314, 0.0901, 0.5075], ["Si", 0.395, 0.8124, 0.4928], ["Si", 0.9678, 0.2007, 0.8865], ["O", 0.3149, 0.5557, 0.8324], ["O", 0.5896, 0.4302, 0.7975], ["O", 0.5187, 0.1425, 0.4634], ["Si", 0.1308, 0.4581, 0.5912], ["Si", 0.2471, 0.2842, 0.7448], ["O", 0.6887, 0.4172, 0.9034], ["O", 0.6137, 0.2858, 0.8546], ["N", 0.5637, 0.9619, 0.9254], ["Si", 0.2384, 0.8993, 0.9064], ["O", 0.4249, 0.5302, 0.6065], ["O", 0.1441, 0.2561, 0.5324], ["Si", 0.8723, 0.5177, 0.7865], ["O", 0.639, 0.5287, 0.5956], ["O", 0.9445, 0.6827, 0.8839], ["Si", 0.7135, 0.5239, 0.5571], ["Ga", 0.6375, 0.0826, 0.9441], ["O", 0.7021, 0.1992, 0.6858], ["Si", 0.3746, 0.3487, 0.926], ["O", 0.1335, 0.125, 0.444]]}, "structure_after_r2scan": {"lattice_angstrom": [[12.272, 0.0, 0.0], [0.0, 12.272, 0.0], [0.0, 0.0, 35.372]], "sites_fractional": [["Ga", 0.0154, 0.0279, 0.4244], ["Ga", 0.2278, 0.2188, 0.4229], ["Ga", 0.9558, 0.4904, 0.4483], ["Ga", 0.2122, 0.7058, 0.4362], ["Ga", 0.4753, 0.0093, 0.4362], ["Ga", 0.7647, 0.2766, 0.4275], ["Ga", 0.4791, 0.4766, 0.4421], ["Ga", 0.7203, 0.7408, 0.4337], ["Sb", 0.113, 0.3852, 0.3973], ["Sb", 0.3712, 0.1174, 0.3823], ["Sb", 0.1274, 0.869, 0.3917], ["Sb", 0.3668, 0.6102, 0.3932], ["Sb", 0.6199, 0.3882, 0.3898], ["Sb", 0.8688, 0.1318, 0.3859], ["Sb", 0.6139, 0.8859, 0.3927], ["Sb", 0.871, 0.6278, 0.3954], ["Ga", 0.0041, 0.2587, 0.3484], ["Ga", 0.243, 0.9892, 0.3451], ["Ga", 0.9981, 0.7485, 0.3492], ["Ga", 0.2444, 0.4935, 0.3487], ["Ga", 0.504, 0.2543, 0.3473], ["Ga", 0.7443, 0.9959, 0.3471], ["Ga", 0.4939, 0.747, 0.3509], ["Ga", 0.7531, 0.504, 0.3483], ["Sb", 0.125, 0.125, 0.3036], ["Sb", 0.375, 0.375, 0.3036], ["Sb", 0.125, 0.625, 0.3036], ["Sb", 0.375, 0.875, 0.3036], ["Sb", 0.625, 0.125, 0.3036], ["Sb", 0.875, 0.375, 0.3036], ["Sb", 0.625, 0.625, 0.3036], ["Sb", 0.875, 0.875, 0.3036], ["Ga", 0.0, 0.0, 0.2602], ["Ga", 0.25, 0.25, 0.2602], ["Ga", 0.0, 0.5, 0.2602], ["Ga", 0.25, 0.75, 0.2602], ["Ga", 0.5, 0.0, 0.2602], ["Ga", 0.75, 0.25, 0.2602], ["Ga", 0.5, 0.5, 0.2602], ["Ga", 0.75, 0.75, 0.2602], ["Sb", 0.125, 0.375, 0.2168], ["Sb", 0.375, 0.125, 0.2168], ["Sb", 0.125, 0.875, 0.2168], ["Sb", 0.375, 0.625, 0.2168], ["Sb", 0.625, 0.375, 0.2168], ["Sb", 0.875, 0.125, 0.2168], ["Sb", 0.625, 0.875, 0.2168], ["Sb", 0.875, 0.625, 0.2168], ["Ga", 0.0, 0.25, 0.1735], ["Ga", 0.25, 0.0, 0.1735], ["Ga", 0.0, 0.75, 0.1735], ["Ga", 0.25, 0.5, 0.1735], ["Ga", 0.5, 0.25, 0.1735], ["Ga", 0.75, 0.0, 0.1735], ["Ga", 0.5, 0.75, 0.1735], ["Ga", 0.75, 0.5, 0.1735], ["Sb", 0.125, 0.125, 0.1301], ["Sb", 0.375, 0.375, 0.1301], ["Sb", 0.125, 0.625, 0.1301], ["Sb", 0.375, 0.875, 0.1301], ["Sb", 0.625, 0.125, 0.1301], ["Sb", 0.875, 0.375, 0.1301], ["Sb", 0.625, 0.625, 0.1301], ["Sb", 0.875, 0.875, 0.1301], ["Ga", 0.0052, 0.9934, 0.0836], ["Ga", 0.2536, 0.25, 0.0878], ["Ga", 0.0035, 0.5013, 0.0864], ["Ga", 0.2475, 0.7535, 0.0823], ["Ga", 0.4962, 0.9987, 0.0859], ["Ga", 0.7577, 0.2462, 0.0879], ["Ga", 0.5, 0.4998, 0.0888], ["Ga", 0.7528, 0.7484, 0.0862], ["Sb", 0.1431, 0.3862, 0.0453], ["Sb", 0.3518, 0.1086, 0.0435], ["Sb", 0.123, 0.873, 0.0329], ["Sb", 0.3853, 0.6219, 0.0433], ["Sb", 0.6255, 0.3719, 0.048], ["Sb", 0.8926, 0.1378, 0.0428], ["Sb", 0.6209, 0.8692, 0.043], ["Sb", 0.8771, 0.6216, 0.0429], ["Ga", 0.0505, 0.2444, 0.0012], ["Ga", 0.2325, 0.0056, 0.9832], ["Ga", 0.9725, 0.7586, 0.9879], ["Ga", 0.2812, 0.4893, 0.997], ["Ga", 0.5157, 0.2143, 0.0179], ["Ga", 0.7304, 0.0323, 0.0128], ["Ga", 0.539, 0.7034, 0.9996], ["Ga", 0.7382, 0.4939, 0.0028], ["Si", 0.0564, 0.765, 0.6804], ["O", 0.526, 0.6079, 0.6597], ["N", 0.6492, 0.6087, 0.9828], ["Si", 0.2847, 0.8535, 0.6852], ["O", 0.1824, 0.8811, 0.8652], ["N", 0.3508, 0.6514, 0.7583], ["O", 0.6223, 0.1634, 0.5444], ["Si", 0.9238, 0.7078, 0.8365], ["N", 0.54, 0.7539, 0.725], ["O", 0.364, 0.8889, 0.9042], ["O", 0.381, 0.7699, 0.6713], ["O", 0.0172, 0.1441, 0.581], ["O", 0.691, 0.3954, 0.5366], ["Ga", 0.5636, 0.2977, 0.5469], ["Si", 0.7988, 0.8961, 0.9414], ["Ga", 0.3143, 0.9118, 0.7696], ["O", 0.7622, 0.0124, 0.9605], ["Si", 0.8036, 0.9274, 0.4843], ["O", 0.819, 0.7794, 0.8258], ["O", 0.9101, 0.2776, 0.5346], ["O", 0.7656, 0.8033, 0.4795], ["Si", 0.6212, 0.8077, 0.6088], ["Si", 0.9402, 0.6146, 0.9209], ["O", 0.753, 0.8979, 0.8979], ["O", 0.666, 0.5553, 0.845], ["O", 0.9272, 0.4824, 0.5011], ["O", 0.3979, 0.0276, 0.7999], ["O", 0.1126, 0.5124, 0.6292], ["O", 0.8621, 0.3709, 0.4499], ["O", 0.1742, 0.5995, 0.8949], ["O", 0.6838, 0.2356, 0.7837], ["O", 0.8603, 0.0242, 0.7117], ["O", 0.4594, 0.3011, 0.5103], ["O", 0.7474, 0.8414, 0.7139], ["N", 0.0978, 0.8752, 0.5092], ["O", 0.9611, 0.8349, 0.7004], ["O", 0.4221, 0.1137, 0.6691], ["Ga", 0.157, 0.1401, 0.4962], ["O", 0.297, 0.3986, 0.751], ["O", 0.6385, 0.9433, 0.6074], ["Si", 0.4822, 0.6964, 0.9064], ["O", 0.0794, 0.2223, 0.8994], ["O", 0.5593, 0.9657, 0.7043], ["O", 0.9204, 0.5887, 0.8151], ["Si", 0.5286, 0.5913, 0.6136], ["O", 0.3001, 0.2424, 0.9199], ["O", 0.1557, 0.1543, 0.9823], ["Si", 0.2923, 0.5639, 0.8781], ["Si", 0.209, 0.9165, 0.5367], ["Si", 0.9515, 0.0861, 0.6152], ["O", 0.8708, 0.9287, 0.5246], ["Si", 0.0722, 0.5204, 0.6722], ["O", 0.4921, 0.3252, 0.9161], ["Si", 0.7737, 0.3099, 0.7608], ["O", 0.9203, 0.0687, 0.8887], ["Ga", 0.8463, 0.161, 0.6937], ["O", 0.5021, 0.7438, 0.5051], ["Si", 0.4007, 0.1478, 0.779], ["Si", 0.6339, 0.5472, 0.8008], ["O", 0.8237, 0.0241, 0.8188], ["O", 0.919, 0.8647, 0.9553], ["Si", 0.6509, 0.5397, 0.8894], ["O", 0.0441, 0.6611, 0.9473], ["O", 0.9085, 0.1666, 0.6472], ["O", 0.9399, 0.486, 0.9165], ["Si", 0.1089, 0.8821, 0.8271], ["Si", 0.6235, 0.2825, 0.7013], ["O", 0.1757, 0.7887, 0.7004], ["O", 0.2936, 0.2033, 0.4716], ["O", 0.7161, 0.8016, 0.9586], ["Si", 0.2755, 0.5959, 0.7893], ["O", 0.612, 0.122, 0.994], ["Si", 0.1331, 0.9106, 0.6237], ["Si", 0.6096, 0.3041, 0.8974], ["O", 0.7238, 0.2474, 0.4768], ["O", 0.0056, 0.3401, 0.9661], ["O", 0.4174, 0.9161, 0.4692], ["O", 0.3511, 0.3254, 0.6408], ["O", 0.4302, 0.8241, 0.7902], ["O", 0.861, 0.6501, 0.957], ["O", 0.4707, 0.3324, 0.5839], ["O", 0.2527, 0.4177, 0.5829], ["Si", 0.9771, 0.3691, 0.7264], ["O", 0.7296, 0.6295, 0.9085], ["Ga", 0.6426, 0.1336, 0.4962], ["Si", 0.0215, 0.2546, 0.5563], ["Si", 0.3738, 0.3998, 0.6024], ["N", 0.6409, 0.9108, 0.7737], ["O", 0.1987, 0.7914, 0.9332], ["O", 0.9489, 0.195, 0.8395], ["O", 0.9422, 0.4838, 0.7491], ["O", 0.1876, 0.8824, 0.7908], ["O", 0.6201, 0.6465, 0.4508], ["Si", 0.9444, 0.5538, 0.5406], ["Si", 0.388, 0.243, 0.6739], ["Si", 0.7739, 0.9249, 0.6075], ["O", 0.3835, 0.9448, 0.9787], ["O", 0.0195, 0.6385, 0.6806], ["O", 0.3093, 0.7266, 0.4729], ["Ga", 0.525, 0.9372, 0.8049], ["O", 0.6653, 0.2019, 0.9173], ["O", 0.822, 0.9051, 0.6495], ["O", 0.4607, 0.1228, 0.7393], ["Si", 0.5875, 0.2978, 0.8082], ["O", 0.1701, 0.9074, 0.5801], ["O", 0.0364, 0.7705, 0.8259], ["Si", 0.4446, 0.0313, 0.7056], ["Si", 0.621, 0.8966, 0.8885], ["O", 0.3645, 0.6713, 0.889], ["O", 0.8182, 0.3901, 0.7942], ["N", 0.3381, 0.944, 0.7181], ["O", 0.9267, 0.9451, 0.4613], ["O", 0.6138, 0.9486, 0.8467], ["Si", 0.6257, 0.8696, 0.7285], ["O", 0.5018, 0.5258, 0.4898], ["O", 0.0743, 0.7978, 0.6361], ["O", 0.8014, 0.4062, 0.9678], ["Si", 0.1823, 0.4625, 0.7411], ["Ga", 0.7873, 0.7307, 0.5415], ["Si", 0.1741, 0.6639, 0.9352], ["Si", 0.4699, 0.7131, 0.765], ["Si", 0.5763, 0.6356, 0.4948], ["O", 0.5356, 0.7133, 0.5935], ["O", 0.7418, 0.5697, 0.775], ["Si", 0.73, 0.6721, 0.9519], ["O", 0.0323, 0.9887, 0.8281], ["N", 0.1089, 0.3403, 0.7417], ["O", 0.2753, 0.1887, 0.7733], ["N", 0.1965, 0.0079, 0.9316], ["Ga", 0.1809, 0.1583, 0.9276], ["O", 0.8387, 0.5213, 0.5672], ["O", 0.3607, 0.3966, 0.9686], ["O", 0.1788, 0.5156, 0.6998], ["O", 0.4735, 0.7606, 0.9488], ["Ga", 0.7525, 0.9018, 0.8086], ["Si", 0.4214, 0.2467, 0.4727], ["O", 0.0675, 0.5297, 0.557], ["O", 0.0891, 0.6539, 0.461], ["Si", 0.9286, 0.0614, 0.8414], ["O", 0.5003, 0.3033, 0.6912], ["O", 0.0456, 0.0052, 0.632], ["Si", 0.4407, 0.9012, 0.9414], ["N", 0.7504, 0.796, 0.5872], ["O", 0.8525, 0.0212, 0.5929], ["O", 0.5487, 0.6431, 0.7928], ["O", 0.4208, 0.3362, 0.4387], ["Si", 0.8488, 0.9046, 0.6941], ["Si", 0.9899, 0.961, 0.506], ["Si", 0.5069, 0.7293, 0.6784], ["O", 0.2414, 0.6036, 0.967], ["O", 0.3202, 0.8479, 0.5312], ["O", 0.9921, 0.4193, 0.6834], ["O", 0.878, 0.284, 0.9088], ["O", 0.3295, 0.4495, 0.895], ["Ga", 0.8187, 0.3468, 0.5037], ["O", 0.1605, 0.549, 0.7751], ["O", 0.2432, 0.9243, 0.6488], ["O", 0.2343, 0.0446, 0.5275], ["Ga", 0.2538, 0.1602, 0.5741], ["N", 0.8784, 0.2709, 0.7316], ["O", 0.0486, 0.345, 0.5887], ["O", 0.5637, 0.7764, 0.8837], ["Si", 0.9032, 0.3765, 0.9408], ["O", 0.4717, 0.2389, 0.7997], ["O", 0.5968, 0.7981, 0.6543], ["N", 0.6805, 0.6212, 0.5271], ["O", 0.5332, 0.5753, 0.9068], ["O", 0.2842, 0.2392, 0.7022], ["N", 0.932, 0.6872, 0.5303], ["Ga", 0.0461, 0.7328, 0.5017], ["O", 0.6817, 0.3648, 0.7293], ["O", 0.7111, 0.0139, 0.4762], ["O", 0.0173, 0.0851, 0.506], ["Si", 0.3907, 0.8087, 0.494], ["Si", 0.9579, 0.2, 0.8864], ["O", 0.2919, 0.5621, 0.8323], ["O", 0.5801, 0.4258, 0.7959], ["O", 0.5088, 0.1391, 0.465], ["Si", 0.1247, 0.451, 0.5892], ["Si", 0.2367, 0.2794, 0.7424], ["O", 0.6775, 0.4176, 0.9021], ["O", 0.6043, 0.2828, 0.8525], ["N", 0.5558, 0.9626, 0.9248], ["Si", 0.23, 0.8975, 0.907], ["O", 0.4171, 0.525, 0.6061], ["O", 0.1344, 0.2503, 0.5308], ["Si", 0.8606, 0.5138, 0.7838], ["O", 0.633, 0.5227, 0.5962], ["O", 0.9331, 0.6811, 0.8823], ["Si", 0.7064, 0.5164, 0.5573], ["Ga", 0.6299, 0.084, 0.9427], ["O", 0.6938, 0.189, 0.6847], ["Si", 0.3656, 0.3526, 0.9251], ["O", 0.123, 0.1209, 0.4434]]}, "definitions": "The barrier for holes is the channel's valence edge less the insulator's, and that for electrons is the insulator's conduction edge less the channel's. By our own rule, the glass's valence edge passes over one filled level for every 20 anions, which in oxides usually puts it 0.2 to 0.7 eV under the highest, and with nitrogen can put it further. Its conduction edge passes over up to as many empty levels that are spread over fewer than ten atoms.", "run_times": ["r²SCAN and HSE06 on the channel's crystal in our DFT code (8 atoms): 64 s on 16 vCPUs (AMD EPYC).", "melt, quench and vibrations of the glass with PET-MAD, 6 runs (118 atoms): 3,017 to 3,439 s each on 4 vCPUs (AMD EPYC).", "r²SCAN relaxation of the glass in our DFT code, 6 runs (118 atoms): 112 to 218 s each on 16 vCPUs (AMD EPYC).", "levels of the glass in our DFT code, once with HSE06 and twice with dielectric-dependent PBE0, 6 runs (118 atoms): 243 to 452 s each on 16 vCPUs (AMD EPYC, Intel Xeon).", "melt and quench of the insulator on the channel with PET-MAD, 10 runs (282 atoms): 706 to 1,821 s each on 16 vCPUs (AMD EPYC, Intel Xeon).", "r²SCAN relaxation of the stack in our DFT code, 10 runs (282 atoms): 394 to 677 s each on 16 vCPUs (AMD EPYC, Intel Xeon)."]}